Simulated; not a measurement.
{"defect": "C in place of Si", "place": "5.8 Å into the amorphous SiO₂ from interface 1, 4H-SiC(1-100) under SiO₂", "stack": "SiO₂ on 4H-SiC(1-100)", "series": ["C on the Si site of amorphous SiO₂ in a stack of SiO₂ on 4H-SiC(1-100), by its depth at interface 1, 4H-SiC(1-100) under SiO₂"], "model": "The clean cell has 265 atoms and is 12.3 × 10.1 Å in the plane. It repeats 13 Å of 4H-SiC and 12 Å of amorphous SiO₂, with no vacuum. In the plane the 4H-SiC has r²SCAN's lattice constant (a = 3.078 Å). The film is one small, fully bonded network of about 2.2 g/cm³, which stands in for the glass. Interface 1 has seven Si–O, four C–Si and three C–O bonds to the film. Interface 2 has seven Si–O, five C–Si and two C–O bonds to the film. The cell is one of 48 networks that were annealed by switching bonds under a model of springs, with four H atoms on chosen sorts of site. The learned potential PET-MAD relaxed the lowest, and r²SCAN chose among eight for a low energy, a clean gap, a small field in the channel and a usual density. The cell was aged until 47 anneals and pushes with PET-MAD proposed nothing that r²SCAN put 0.01 eV lower. r²SCAN then relaxed its atoms and its period. A real interface has many local structures, and this is only one.", "method": "Plane-wave PAW DFT in our DFT code, with waves that fade out about a cutoff of 510 eV and end at 561, the one k-point (¼, ¼, ¼) and 0.01 eV of Gaussian smearing. The meta-GGA r²SCAN and the screened hybrid HSE06 each relaxed all the atoms, at a fixed lattice. The learned potential PET-MAD, which knows no charge, relaxed 48 starts near this site and proposed 17 forms. Rough neutral single points, and then the relaxed states' orbitals, suggested which charges could be stable with the Fermi level between about -1.6 and 4.7 eV on HSE06's scale below. No charge past ±4 was tried, nor past ±2 in a cell that differs from the clean one only by an O atom or an added H. r²SCAN relaxed the likeliest forms, and some that were built by rule, with the charge +4, +3, +2, +1, 0, −1 or −2. In each charge that it held, it also relaxed any new form among the lowest two that another learned potential found from those forms and 32 or more distortions. That search had two rounds, whose starts and forms are counted together, repeats included. The second had more and other distortions, and handed up to twice as many forms to r²SCAN. HSE06 relaxed the lowest of them and further starts, with the charge +2, +1, 0, −1 or −2. Each charge's lowest state was then solved again, in every functional, with a free spin and a search for lower electronic states. A charge counts only if it stays at the defect. Its periodic images are removed by this study's own solution of Komsa and Pasquarello's model, with a Gaussian charge and a fitted dipole between layers of calculated permittivity, lined up at the far atoms. As a check, HSE06 relaxed each state again in a cell of twice the area, without that search. A layer's band edges are calculated apart, in the same functional on a k-mesh, and lined up by the potential at its inner atoms. They are the bulk material's, and lack a thin layer's confinement, though a monolayer's are those of the lone sheet. A crystal's have r²SCAN's shift from spin–orbit coupling, which nothing else has, and a glass's lie in the tails of its bands. No energy has vibrations or temperature.", "known_errors": "Against 10 measured levels of dangling bonds at Si and SiC under SiO₂, HSE06 was 0.58 eV off on average (28% of the gap). That failed our check, as it did no better between like cases than predicting no change. On Si its +1/0 levels were on average 0.31 eV too low (28%), and its 0/−1 levels 0.13 eV too high (12%). On SiC those of a C adatom over a second-layer C, which may not be the measured centre, were 2.01 eV too high (62%). On the hollow site, which was tried afterwards, its +1/0 level was 0.43 eV too low (13%), and its 0/−1 level 0.92 eV too high (28%). Against 46 measured levels of main-group defects in bulk crystals, placed in the middle of such stacks' channels, HSE06 gave a value for 43, and was 0.13 eV off on average (7% of the gap). That missed our marks, but beat predicting no change between like cases. Against 24 measured levels of transition metals placed likewise, HSE06 was 0.18 eV off on average (13% of the gap). That passed our check. Against 9 measured levels in insulators, which are less surely assigned, HSE06 gave a value for 7, and was 0.54 eV off on average (8% of the insulator's calculated gap), mostly too low. That missed our marks, but beat predicting no change between like cases. Against 36 measured valence offsets at insulators, HSE06 was 0.73 eV off on average (36% of their size), mostly too low. That missed our marks, but beat predicting no change between like cases. HSE06's isotropic hyperfine couplings were a median of 22% from 9 measured ones. That missed our marks, but beat predicting no change between like cases. A 4×4 k-mesh moved r²SCAN's formation energies of seven defects by up to 0.03 eV (about 1%) in a stack on Si that is 12 Å wide, and a Si vacancy's by 0.18 eV (about 5%) in one of 11 Å. The search for forms had one round unless the method says two, and it can miss a lower one, above all in a glass. After one round, a harder search put some charge over 0.1 eV lower in r²SCAN in 18 of 70 random defects, by 0.55 eV on average (19% of those formation energies) and up to 1.3. After two, a third round did so in 8 of 50 others, by 0.47 eV on average (23% of those formation energies) and up to 1.0. A state with fewer than two unpaired electrons had our DFT code's light search for lower electronic states, and its standard one lowered none of 180 such states. In 139 defects, VASP's r²SCAN levels on the same structures differed by 0.02 eV on average (0.8% of the first layer's HSE06 gap).", "notes": ["In HSE06 these atoms have left their sites in the clean stack, by up to 1.9 Å: in charge 0, O260. The energies and levels of such a charge include that rearrangement.", "A cell of twice the area moves HSE06's energy of charge 0 by +0.51 eV, so the values aren't converged to better than that.", "The defect may have further levels in its own layer's wider gap, since a charge whose orbital lies in the bands of 4H-SiC can't be kept on it here.", "In charge +1 it lies 4.4 Å into the amorphous SiO₂ from interface 1, 4H-SiC(1-100) under SiO₂.", "In charge −1 it lies 4.8 Å into the amorphous SiO₂ from interface 1, 4H-SiC(1-100) under SiO₂.", "At a level outside the gap of 4H-SiC, one of the two charges would in time give its carrier to those bands. It stays at the defect here, since this thin cell's gap is wider or its own atoms hold it."], "conventions": "Edges, levels and orbitals count from each functional's own valence edge of 4H-SiC, where that layer comes nearest to the defect. A formation energy has the Fermi level there, and exchanges atoms with graphite and Si. A solid element has its r²SCAN structure, a dense k-mesh, and no spin unless it's Cr, Mn, Fe, Co or Ni. Atoms keep their numbers in the clean stack. The near atoms' places count from the defect's centre, with z across the layers. Each is at its periodic image nearest that, so a bond may cross the cell's edge. An IAO charge is an atom's charge in our DFT code's intrinsic atomic orbitals. A distortion includes any shift of whole layers against each other, which so small a cell can exaggerate.", "the_site_in_the_clean_stack_in_HSE06": {"atoms": [{"atom": "Si189", "bonds_angstrom": ["O 1.588", "O 1.617", "O 1.633", "O 1.645"], "bond_angles_degrees": [101.1, 102.9, 104.9, 108.6, 115.6, 124.2], "iao_charge": 1.86}]}, "band_edges_eV": {"HSE06": {"4H-SiC": {"valence": 0.0, "conduction": 3.13}, "amorphous SiO₂": {"valence": -2.3, "conduction": 5.17}}, "HISS": {"4H-SiC": {"valence": 0.0, "conduction": 3.67}, "amorphous SiO₂": {"valence": -2.63, "conduction": 5.92}}, "TASK": {"4H-SiC": {"valence": 0.0, "conduction": 2.96}, "amorphous SiO₂": {"valence": -2.11, "conduction": 6.39}}, "r²SCAN": {"4H-SiC": {"valence": 0.0, "conduction": 2.6}, "amorphous SiO₂": {"valence": -1.88, "conduction": 4.48}}, "G₀W₀ from HSE06, in the bulk crystal, on HSE06's scale, with no like correction to the defect's levels": {"known_error": "G₀W₀'s edges aren't shown to be better than the hybrids'. It has no vertex terms or vibrations, its gap of Si is 1.41 eV, or 26% over the 1.12 measured at room temperature, and a start from r²SCAN made seven crystals' gaps 6 to 15% narrower.", "4H-SiC": {"valence": -0.68, "conduction": 3.01}}}, "lowest held charges as the Fermi level rises through the gap of 4H-SiC": {"HSE06": ["+1", "0"], "HISS": ["+1", "0"], "TASK": ["0"], "r²SCAN": ["0"]}, "charge_transition_levels": [{"charges": "+1/0", "eV": {"HSE06": 0.01, "HISS": 0.52, "TASK": -0.92, "r²SCAN": -0.42}, "against 4H-SiC": {"in the gap": ["HSE06", "HISS"], "under the valence edge": ["TASK", "r²SCAN"]}, "in_HSE06": {"both_charges_can_be_the_lowest": true, "mass_weighted_distortion_angstrom_root_u": 17.0, "note": "The two charges differ in their bonds, so the distortion and any relaxation energy include that rebonding, which may have a barrier.", "from the edges of 4H-SiC, eV": {"over_valence": 0.01, "under_conduction": 3.13}, "from the edges of amorphous SiO₂, eV": {"over_valence": 2.31, "under_conduction": 5.16}, "at the fixed atoms of charge +1": {"vertical_level_eV": 1.87, "relaxation_energy_eV": 1.87}, "eV in a cell of twice the area": 0.56}}, {"charges": "0/−1", "eV": {"HSE06": 4.12, "HISS": 4.27, "TASK": 4.23, "r²SCAN": 3.6}, "against 4H-SiC": {"over the conduction edge": ["HSE06", "HISS", "TASK", "r²SCAN"]}, "in_HSE06": {"both_charges_can_be_the_lowest": true, "mass_weighted_distortion_angstrom_root_u": 15.8, "note": "The two charges differ in their bonds, so the distortion and any relaxation energy include that rebonding, which may have a barrier.", "from the edges of 4H-SiC, eV": {"over_valence": 4.12, "under_conduction": -0.98}, "from the edges of amorphous SiO₂, eV": {"over_valence": 6.42, "under_conduction": 1.05}, "at the fixed atoms of charge −1": {"vertical_level_eV": 1.47, "relaxation_energy_eV": 2.64}, "eV in a cell of twice the area": 3.59}}], "U = E(q+1) + E(q−1) − 2E(q), in eV, by q": {"0": {"HSE06": 4.11, "HISS": 3.75, "TASK": 5.14, "r²SCAN": 4.02}}, "charge_states": [{"charge": "+1", "formation_energy_eV": {"HSE06": 7.37, "HISS": 7.48, "r²SCAN": 7.98}, "in_HSE06": {"net_spin_moment_mu_B": 1, "atoms": [{"atom": "C266", "bonds_angstrom": {"O216": 1.264, "O239": 1.275, "O260": 1.292}, "bond_angles_degrees": [117.0, 119.4, 123.6], "iao_charge": 0.83}, {"atom": "O202", "bonds_angstrom": {"Si190": 1.648}, "iao_charge": -0.53, "iao_charge_in_the_clean_stack": -0.91}], "new_bonds_angstrom": {"O216–C266": 1.26, "O239–C266": 1.28, "O260–C266": 1.29}, "largest_move_of_a_host_atom_angstrom": {"within 5 Å": 0.69, "beyond": 0.51}, "hirshfeld_spins": {"O202": 0.87}, "hyperfine_couplings_MHz": [{"atom": "O202", "isotope": "O-17", "isotropic": -37.2, "principal_values": [-311.5, 98.9, 101.0]}, {"atom": "Si190", "isotope": "Si-29", "isotropic": 43.8, "principal_values": [41.7, 44.6, 45.1]}, {"atom": "O208", "isotope": "O-17", "isotropic": -12.7, "principal_values": [-38.1, 0.0, 0.1]}, {"atom": "O218", "isotope": "O-17", "isotropic": -1.0, "principal_values": [-8.2, 2.4, 2.8]}], "localised_orbitals": [{"eV": 0.74, "spin": "down", "filling": 0.0, "share_on_the_near_atoms": 0.84, "largest_shares": {"O202": 0.83}}, {"eV": 3.57, "spin": "up", "filling": 0.0, "share_on_the_near_atoms": 0.68, "largest_shares": {"C266": 0.33, "O216": 0.1, "O239": 0.09, "O260": 0.07}}, {"eV": 3.57, "spin": "down", "filling": 0.0, "share_on_the_near_atoms": 0.72, "largest_shares": {"C266": 0.35, "O216": 0.1, "O239": 0.1, "O260": 0.07}}], "included_correction_for_periodic_images_eV": 0.19, "near_atoms_angstrom": {"O202": [0.57, -1.16, 0.55], "O216": [-0.18, 0.33, -1.63], "C266": [0.8, 1.05, -1.32], "O260": [0.6, 2.16, -0.67], "O239": [2.01, 0.76, -1.6], "Si190": [0.49, -2.07, 1.93], "Si177": [-1.8, 0.33, -2.28], "O208": [-0.14, -0.91, 2.9], "O219": [-2.43, -0.98, -1.58], "O201": [-1.19, 1.48, 2.64], "Si191": [-0.2, 0.59, 3.58], "O233": [2.84, -1.66, -2.02], "Si176": [0.48, 3.59, -1.58], "Si184": [3.3, -0.14, -2.25], "O206": [1.91, -2.43, 2.6], "O261": [-1.34, 0.23, -3.8], "O247": [-0.27, 4.68, -0.65]}}, "change of HSE06's formation energy in a cell of twice the area, eV": -0.04, "higher_forms_without_the_electronic_search": {"r²SCAN": [{"eV_higher": 0.24, "net_spin_moment_mu_B": 1, "new_bonds_angstrom": {"Si177–O230": 1.79, "O216–C266": 1.19, "O239–C266": 1.35, "O260–C266": 1.35}, "broken_bonds_angstrom": {"Si177–O216": 3.42}}, {"eV_higher": 0.48, "net_spin_moment_mu_B": 1, "new_bonds_angstrom": {"O202–C266": 1.29, "O216–C266": 1.27, "O239–C266": 1.3}}]}}, {"charge": "0", "formation_energy_eV": {"HSE06": 7.38, "HISS": 8.0, "r²SCAN": 7.56}, "in_HSE06": {"net_spin_moment_mu_B": 0, "atoms": [{"atom": "C266", "bonds_angstrom": {"O260": 1.197, "O202": 1.338, "O216": 1.338}, "bond_angles_degrees": [116.3, 120.3, 123.4], "iao_charge": 0.75}, {"atom": "Si176", "bonds_angstrom": {"O198": 1.602, "O203": 1.64, "O247": 1.67, "O239": 1.693}, "bond_angles_degrees": [101.8, 102.6, 103.5, 105.0, 111.1, 132.3], "iao_charge": 1.85, "iao_charge_in_the_clean_stack": 1.84}, {"atom": "O260", "bonds_angstrom": {"C266": 1.197}, "iao_charge": -0.49, "iao_charge_in_the_clean_stack": -0.93}], "new_bonds_angstrom": {"Si176–O239": 1.69, "O202–C266": 1.34, "O216–C266": 1.34, "O260–C266": 1.2}, "broken_bonds_angstrom": {"Si176–O260": 3.36}, "largest_move_of_a_host_atom_angstrom": {"within 5 Å": 1.86, "beyond": 1.01}, "included_correction_for_periodic_images_eV": 0.0, "near_atoms_angstrom": {"C266": [0.0, 0.0, 0.0], "O260": [0.71, 0.66, 0.7], "O202": [-0.19, -1.31, 0.17], "O216": [-0.63, 0.56, -1.04], "Si190": [0.21, -2.14, 1.59], "Si177": [-1.86, 0.37, -2.13], "O208": [-0.3, -1.07, 2.78], "O239": [2.11, 1.7, -1.6], "O219": [-2.58, -0.94, -1.56], "O233": [2.61, -0.99, -1.66], "O201": [-1.28, 1.37, 2.68], "Si191": [-0.24, 0.44, 3.5], "O206": [1.74, -2.28, 2.08], "Si176": [1.05, 3.02, -1.66], "O247": [0.07, 3.72, -0.51], "O261": [-1.22, 0.16, -3.6], "Si184": [3.17, 0.51, -2.06], "O203": [0.0, 2.67, -2.87], "O198": [2.01, 4.24, -2.06]}}, "change of HSE06's formation energy in a cell of twice the area, eV": 0.51, "higher_forms_without_the_electronic_search": {"r²SCAN": [{"eV_higher": 0.2, "net_spin_moment_mu_B": 0, "new_bonds_angstrom": {"O202–C266": 1.43, "O216–C266": 1.35, "O239–C266": 1.4, "O260–C266": 1.43}}, {"eV_higher": 0.32, "net_spin_moment_mu_B": 0, "new_bonds_angstrom": {"Si176–O216": 1.71, "O202–C266": 1.35, "O239–C266": 1.36, "O260–C266": 1.2}, "broken_bonds_angstrom": {"Si176–O260": 4.18}}, {"eV_higher": 0.56, "net_spin_moment_mu_B": 0, "new_bonds_angstrom": {"O216–C266": 1.27, "O239–C266": 1.28, "O260–C266": 1.3}}, {"eV_higher": 0.85, "net_spin_moment_mu_B": 0, "new_bonds_angstrom": {"Si176–O239": 1.6, "O202–C266": 1.27, "O216–C266": 1.27, "O260–C266": 1.31}, "broken_bonds_angstrom": {"Si176–O247": 4.03}}, {"eV_higher": 0.95, "net_spin_moment_mu_B": 0, "new_bonds_angstrom": {"O202–C266": 1.29, "O216–C266": 1.27, "O239–C266": 1.3}}]}}, {"charge": "−1", "formation_energy_eV": {"HSE06": 11.49, "HISS": 12.27, "r²SCAN": 11.16}, "in_HSE06": {"net_spin_moment_mu_B": 1, "atoms": [{"atom": "C266", "bonds_angstrom": {"O216": 1.346, "O260": 1.358, "O239": 1.387}, "bond_angles_degrees": [111.5, 112.4, 115.6], "iao_charge": 0.57}], "new_bonds_angstrom": {"O216–C266": 1.35, "O239–C266": 1.39, "O260–C266": 1.36}, "largest_move_of_a_host_atom_angstrom": {"within 5 Å": 0.75, "beyond": 0.57}, "hirshfeld_spins": {"C266": 0.6, "O239": 0.1}, "hyperfine_couplings_MHz": [{"atom": "C266", "isotope": "C-13", "isotropic": 676.1, "principal_values": [599.6, 600.6, 828.1]}, {"atom": "O260", "isotope": "O-17", "isotropic": -104.2, "principal_values": [-121.8, -95.8, -94.9]}, {"atom": "Si176", "isotope": "Si-29", "isotropic": -98.3, "principal_values": [-106.8, -94.1, -94.0]}, {"atom": "O216", "isotope": "O-17", "isotropic": -74.9, "principal_values": [-95.7, -64.9, -64.2]}], "localised_orbitals": [{"eV": 2.5, "spin": "up", "filling": 1.0, "share_on_the_near_atoms": 0.96, "largest_shares": {"C266": 0.47, "O202": 0.13, "O239": 0.11, "O216": 0.1}}], "included_correction_for_periodic_images_eV": 0.2, "near_atoms_angstrom": {"O202": [0.73, -1.27, 0.38], "O216": [-0.31, 0.49, -1.48], "C266": [0.84, 1.0, -1.01], "O260": [0.68, 2.26, -0.53], "Si190": [0.52, -1.98, 1.72], "O239": [1.93, 0.91, -1.85], "Si177": [-1.73, 0.38, -2.21], "O208": [-0.12, -0.95, 2.93], "O219": [-2.48, -0.93, -1.6], "O201": [-1.19, 1.48, 2.66], "Si191": [-0.19, 0.53, 3.53], "O233": [2.8, -1.59, -1.97], "Si184": [3.19, -0.05, -2.22], "Si176": [0.5, 3.56, -1.5], "O206": [1.9, -2.45, 2.55], "O261": [-1.34, 0.22, -3.78], "O247": [-0.28, 4.71, -0.65]}}, "change of HSE06's formation energy in a cell of twice the area, eV": -0.01}], "to_add_to_HSE06's_formation_energies_eV": {"with C from 4H-SiC that is in equilibrium with the element Si": 0.55, "with Si from amorphous SiO₂ that is in equilibrium with the element O": -8.58}, "charges_tried_and_not_held": {"HSE06": {"+2": "a hole lay in the stack's own filled states, wholly or in part", "−2": "an electron lay in the stack's own empty states, wholly or in part"}, "r²SCAN": {"+4": "a hole lay in the stack's own filled states, wholly or in part", "+3": "a hole lay in the stack's own filled states, wholly or in part", "+2": "a hole lay in the stack's own filled states, wholly or in part", "−2": "an electron lay in the stack's own empty states, wholly or in part"}}, "agreement_of_the_functionals": {"formation_energies_of_one_sign": "3 of 3"}, "run_times": ["r²SCAN relaxation in our DFT code (265 atoms): 40 s on 16 vCPUs (AMD EPYC).", "search of the defect's forms with the learned potential PET-MAD, 2 runs (265 atoms): 367 to 527 s each on 16 vCPUs (AMD EPYC).", "r²SCAN single point with a search for lower states in our DFT code (265 atoms): 95 s on 16 vCPUs (AMD EPYC).", "r²SCAN rough single points on the proposed forms in our DFT code, 5 runs (265 atoms): 37 to 213 s each on 16 vCPUs (AMD EPYC 9755, Intel Xeon, Intel Xeon 6975P-C).", "r²SCAN relaxation in our DFT code, 28 runs (265 atoms): 10 to 21 s each on one H100.", "relaxations with a learned potential, and not DFT, 6 runs (265 atoms): 8 to 22 s each on one shared H100.", "r²SCAN single point with a search for lower states in our DFT code, 4 runs (265 atoms): 11 to 16 s each on one H100.", "HSE06 relaxation in our DFT code (265 atoms): 244 s on 16 vCPUs (AMD EPYC).", "HSE06 single point with a search for lower states in our DFT code (265 atoms): 29 s on one H200.", "HSE06 relaxation in our DFT code, 9 runs (265 to 530 atoms): 14 to 70 s each on one H100.", "HSE06 single point with a search for lower states in our DFT code, 5 runs (265 atoms): 29 to 52 s each on one H100.", "HISS single point with a search for lower states in our DFT code, 4 runs (265 atoms): 44 to 64 s each on one H100.", "TASK single point with a search for lower states in our DFT code, 3 runs (265 atoms): 11 to 25 s each on one H100.", "TASK single point with a search for lower states in our DFT code (265 atoms): 78 s on 16 vCPUs (AMD EPYC)."]}